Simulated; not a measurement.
{"formula": "SrMg5In2", "space_group": "Immm", "property": "electric field gradients and quadrupole couplings", "method": {"name": "r²SCAN", "program": "dft", "known_error": "In our tests on 74 crystals, 83 quadrupole couplings of various elements lay typically 10% from the measured ones, and within 25% four times in five, though small ones can be far off."}, "notes": ["The gradients are for atoms at rest. Vzz is the tensor's principal value of largest size. A coupling is the size of eQVzz/h, for the isotope's tabulated quadrupole moment Q (Stone, IAEA, INDC(NDS)-0833, 2021). A site's number counts its element's sites in the structure's order.", "Spin–orbit coupling is left out, which can move the gradients at and beside In. In our tests it moved some heavy elements' by next to nothing, and Bi's in Bi₂Se₃ by over half."], "caution": "Some of these results are doubtful; see the notes after them.", "values": {"sites": {"Sr": {"Vzz_1e21_V_per_m2": 4.54, "asymmetry": 0.11, "isotope": "87Sr", "quadrupole_coupling_size_MHz": 33.5, "highest_NQR_line_MHz": 5.57}, "Mg1": {"Vzz_1e21_V_per_m2": -1.48, "asymmetry": 0.66, "isotope": "25Mg", "quadrupole_coupling_size_MHz": 7.14, "highest_NQR_line_MHz": 2.0}, "Mg2": {"Vzz_1e21_V_per_m2": -0.66, "asymmetry": 0.33, "isotope": "25Mg", "quadrupole_coupling_size_MHz": 3.19, "highest_NQR_line_MHz": 0.939}, "In": {"Vzz_1e21_V_per_m2": -1.43, "asymmetry": 0.89, "Vzz_axis": "along b", "isotope": "115In", "quadrupole_coupling_size_MHz": 26.7, "highest_NQR_line_MHz": 4.14}}}, "structure": {"cell": {"a": 4.559, "b": 8.554, "c": 10.941}, "sites": [["Sr", "2a", 0, 0, 0], ["Mg", "2d", 0.5, 0, 0.5], ["Mg", "8l", 0, 0.1808, 0.3495], ["In", "4j", 0.5, 0, 0.2374]], "relaxed_in": "r²SCAN", "starting_structure": "a calculated one from the Alexandria database"}, "ground_state": {"method": "r²SCAN", "program": "dft", "energy_above_hull_meV_per_atom": 18, "magnetic_order": "none"}, "notes_on_the_results": {"notes": ["At In, a coarser mesh of k-points changes the gradient by 8%.", "By Löwdin's projections, In's p orbital along the axis of Vzz holds 1.28 electrons, and the two across it 1.19 each on average. These counts move charge from anions to cations, so they compare only between sites with like neighbours, and to about 0.03 electron. In our tests an imbalance of under 0.2 electron followed the gradient poorly.", "At Sr, Mg1 and Mg2, a coarser mesh of k-points may change the gradient by up to a quarter, or by 0.04 × 10²¹ V/m² where it is small.", "Where the asymmetry is near 1, Vzz's sign and axis say little."]}, "run_times": {"this_property": ["r²SCAN single point with electric field gradients, 2 runs (8 atoms): 9 s (864 k-points) and 18 s (2,160 k-points) on 16 vCPUs (AMD EPYC).", "r²SCAN single point (8 atoms, 432 k-points): 17 s on 4 vCPUs (AMD EPYC).", "Together these used 8.3 vCPU-minutes."]}}